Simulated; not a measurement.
{"formula": "TaO(AsO4)", "space_group": "P4/n", "property": "electronic permittivity and Born charges", "method": {"name": "HSE06 perturbation theory, with the ions held, on the structure from r²SCAN", "program": "dft", "known_error": "In our tests of HSE06 on 19 crystals without moments, the electronic permittivity was typically 2% from the measured one, and at worst 35% too low."}, "notes": ["The indices and the reflectance, at normal incidence, hold well below the gap and above the vibrations, and the polarisability is by Clausius and Mossotti's relation. A single permittivity is a mean over directions, and the single index and the reflectance follow from the mean electronic permittivity. The principal indices are listed lowest first, and the birefringence is their spread.", "Tensors have x along a and y in the plane of a and b, and a Born tensor is that of the atom at its site's listed position, with a row for each direction of the field. An element's sites are numbered in the structure's order.", "The structure's stability wasn't tested in HSE06.", "The values leave out spin–orbit coupling.", "The remaining notes are on the crystal's structure and ground state.", "In a wide-gap oxide of Ti, V, Nb, Ta, Mo or W, the gap in r²SCAN is typically 0 to 15% below the measured edge of absorption, by our tests."], "caution": "The crystal's structure or ground state is in some doubt; see the notes after the results.", "structure": {"origin_choice": 2, "cell": {"a": 6.61, "c": 3.969}, "sites": [["Ta", "2c", 0.25, 0.25, 0.2747], ["As", "2a", 0.25, 0.75, 0], ["O", "2c", 0.25, 0.25, 0.7348], ["O", "8g", 0.0458, 0.7004, 0.7638]], "relaxed_in": "r²SCAN", "starting_structure": "a calculated one from the Open Quantum Materials Database"}, "values": {"electronic_permittivity": 3.79, "refractive_index": 1.95, "principal_refractive_indices": [1.935, 1.935, 1.969], "birefringence": 0.034, "reflectance_below_the_gap": 0.103, "electronic_polarisability_Å3_per_formula_unit": 9.97, "electronic_permittivity_tensor": [[3.74, 0, 0], [0, 3.74, 0], [0, 0, 3.88]], "born_charges_e": [{"site": "Ta", "mean": 6.96, "tensor": [[6.67, -0.63, 0], [0.63, 6.67, 0], [0, 0, 7.55]]}, {"site": "As", "mean": 4.46, "tensor": [[4.95, 0.57, 0], [-0.57, 4.95, 0], [0, 0, 3.48]]}, {"site": "O1", "mean": -2.67, "tensor": [[-1.13, 0.06, 0], [-0.06, -1.13, 0], [0, 0, -5.76]]}, {"site": "O2", "mean": -2.19, "tensor": [[-3.98, 0.13, -0.78], [0.13, -1.27, 0], [-0.55, -0.06, -1.32]]}]}, "ground_state": {"method": "r²SCAN", "program": "dft", "energy_above_hull_meV_per_atom": 15, "magnetic_order": "none"}, "notes_on_the_results": {"notes": ["The remaining notes are on the crystal's structure and ground state.", "The crystal lies 15 meV per atom above another structure of this formula, one from our own calculations in space group Cmc2_1."]}, "run_times": {"this_property": ["HSE06 single point (14 atoms, 16 k-points): 7 s on 16 vCPUs (AMD EPYC).", "HSE06 DFPT permittivity and Born charges with their ground state (14 atoms, 16 k-points, further k-points of its own for the field's response): 96 s on 16 vCPUs (Intel Xeon).", "Together these used 27 vCPU-minutes."]}}